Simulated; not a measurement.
{"formula": "Ca2Mg(PO4)2·2H2O", "space_group": "P-1", "property": "point defect", "of": {"defect": "interstitial Ca"}, "method": {"name": "r²SCAN supercell at one k-point, searched from several starting structures in PBEsol, corrected for its size, and set against HSE06's band edges", "program": "VASP 6.6.1, with our DFT code for the band edges and the permittivity, and pydefect 0.10.1 for the correction"}, "notes": ["Charges from +2 to −2 were calculated, in a supercell of 95 atoms whose images lie 10.1 Å apart. There, at one mean-value k-point, away from Γ, VASP relaxed twelve defect structures with PBEsol, and then, with r²SCAN, the best at each charge that the defect held. A relaxation stops, often at its first step in the second functional, once it is predicted to gain under 4 meV more in the first or 8 meV in the second, and that gain is counted. One that runs out of steps may have up to 50 meV left. The size correction (after Kumagai and Oba) uses a static permittivity of 7.0 to 9.0 by axis.", "Only its likeliest places were calculated, so a lower one may have been missed. Only the nearest neighbours are listed, so longer bonds may be left out.", "The remaining notes are on the crystal's structure and ground state.", "The gap in r²SCAN is typically 20 to 30% too narrow, by our tests."], "caution": "Some of these results are doubtful; see the notes after them.", "values": {"stable_charges": null, "transition_levels": null, "formation_energy_with_fermi_level_at_valence_band_top_eV": null, "formation_energy_with_fermi_level_in_mid_gap_eV": null}, "structure": {"cell": {"a": 5.438, "b": 5.718, "c": 6.779, "alpha": 107.44, "beta": 97.22, "gamma": 108.65}, "sites": [["Ca", "2i", 0.3479, 0.6987, 0.2391], ["Mg", "1a", 0, 0, 0], ["H", "2i", 0.0803, 0.1698, 0.6831], ["H", "2i", 0.1457, 0.1231, 0.3974], ["P", "2i", 0.3359, 0.6658, 0.7559], ["O", "2i", 0.0686, 0.9497, 0.2779], ["O", "2i", 0.1063, 0.666, 0.8719], ["O", "2i", 0.2799, 0.3769, 0.6144], ["O", "2i", 0.3655, 0.8425, 0.6244], ["O", "2i", 0.4038, 0.2543, 0.0713]], "relaxed_in": "r²SCAN", "starting_structure": "a measured one from the Crystallography Open Database"}, "ground_state": {"method": "r²SCAN", "program": "our DFT code", "energy_above_hull_meV_per_atom": 0, "magnetic_order": "none"}, "notes_on_the_results": {"notes": ["The band edges are HSE06's, by our DFT code, 7.5 eV apart. Aligned by the mean electrostatic potential, HSE06's valence-band top lies 0.83 eV below r²SCAN's, and its conduction-band bottom 0.30 eV above r²SCAN's, whose gap is 6.35 eV with the supercell's settings. Unless it is said below, a deep level stays put while those edges move, so its depth changes by that edge's shift.", "The defect's levels aren't settled, since at a charge of −2 the whole cell rearranged. Started from the same rearrangement, the perfect supercell gains nothing that matters in PBEsol, so the rearrangement is the defect's own, and reaches too far for this cell.", "The study goes on without counting those runs of the defect, so none of the numbers below is settled. As the Fermi level rises through the gap, the defect's charge goes from +2 to 0, then −2. (+2/0) lies 4.35 eV above the valence-band top and 3.13 eV below the conduction-band bottom. It takes more than one electron at once (negative U), and there the charge +1 lies 1.47 eV higher. (0/−2) lies 6.88 eV above the valence-band top and 0.59 eV below the conduction-band bottom. It takes more than one electron at once (negative U), and there the charge −1 lies 0.27 eV higher.", "At a charge of +2, it has 6 O at 2.15 to 2.52 Å and 1 H at 2.52 Å, and one H atom has moved 1.1 Å away from it. At a charge of 0, it has 5 O at 2.11 to 2.58 Å and 2 H at 2.36 Å, and one H atom has moved 3.4 Å off its site. At a charge of −2, it has 6 O at 2.19 to 2.32 Å and 3 H at 2.62 to 2.65 Å, and 3 O atoms have moved 0.8 to 1.0 Å off their sites.", "Formation energy, not settled: 6.26 eV with the Fermi level in mid-gap (−1.22 eV at the valence-band top and 6.29 eV at the conduction-band bottom), under the conditions of growth that favour the defect most, with a chemical potential, counted from the element at 0 K, of −5.70 eV for Ca, in equilibrium with H₂ gas at 1000 K and 1 bar, solid Ca₅(PO₄)₃(OH) from the Materials Project, solid Mg₂(PO₄)(OH)·3H₂O from the Materials Project and solid Mg₇(PO₄)₂(OH)₈ from the Materials Project. Under the conditions that favour it least, it costs 1.28 eV more. Where the energy is below zero, the defect would form until it had moved the Fermi level.", "At a charge of −2 the defect can capture a hole from the valence-band top, which frees 6.61 eV. Its luminescence isn't settled, since its levels aren't, so these numbers are only for information. The atoms then rearrange, by 33.2 amu^½ Å in mass-weighted distance, and give 3.05 eV to phonons, so the emission peaks at 3.56 eV. Of that relaxation, 0.49 eV is the correction for the cell's size, mostly for the ions' polarisation beyond it. The motion and its forces are only those within the cell. An atom moves by 1.5 Å or more, so that distance is too long if a like site lies nearer. By the forces that set off that motion, the phonons' mean energy is 37 meV, and so the Huang–Rhys factor is 82. That makes the band 0.79 eV wide at half its height in the cold, and 1.01 eV at 300 K. The two states' parabolas cross 1.0 eV up, which is the classical barrier to capture without light. Any error in HSE06's gap passes into these energies. This capture is at the level (−1/−2), 6.61 eV above the valence-band top and 0.86 eV below the conduction-band bottom. That isn't among the levels above, since the state at a charge of −1 misses being stable by 0.27 eV where it comes nearest. In that state, with one unpaired electron and 56% of the atoms' spin on two Ca, it has 4 O at 2.15 to 2.59 Å and 2 H at 2.37 Å, and one H atom has moved 3.3 Å off its site.", "At a charge of −2 at least one starting structure didn't settle, or rearranged the whole cell, and is left out. At a charge of −2 the defect has more electrons than its kind usually holds. The extra electrons may be trapped on the host's atoms beside it, and no run shows whether they would be lower if trapped far away.", "These further numbers aren't settled. Another state at a charge of −2 isn't counted, since the whole cell rearranged. If it is counted, then by r²SCAN's own states, at +2, +1, 0, −1 and −2, (0/−2) lies 1.20 eV below the conduction-band bottom."], "on_the_method": {"known_error": "This sort of defect wasn't checked systematically, but donors' levels deeper than 0.1 eV were 0.4 eV from measured ones on average, and anion vacancies' 0.6 eV; formation energies were 0.5 eV off for Schottky and Frenkel pairs, nearly all in halides, and a like calculation of neutral oxygen vacancies was 0.8 eV off."}}, "run_times": {"this_property": ["Our DFT code, r²SCAN single point (19 atoms, 60 k-points): 15 s on 4 vCPUs (Intel Xeon).", "Our DFT code, HSE06 single point with band energies (19 atoms, 36 k-points, bands at 1 k-point): 45 s on 16 vCPUs (Intel Xeon).", "Our DFT code, r²SCAN single point with band energies (19 atoms, 120 k-points, bands at 4 k-points): 6 s on 16 vCPUs (Intel Xeon).", "Our DFT code, r²SCAN DFPT Γ-point phonons, permittivity and Born charges with their ground state (19 atoms, 60 k-points, further k-points of its own for the field's response): 32 s on 16 vCPUs (AMD EPYC).", "pydefect, finite-size charge corrections, 18 runs: 2 to 4 s each on 4 vCPUs, summing to 46 s.", "Its runs, timed or not, include those on the perfect crystal, and any on an element, but not those behind its hull of competing phases."]}}